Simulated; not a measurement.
{"material": "amorphous SiO₂/largely crystalline HfO₂ with an oxide layer of Y", "family": "dipole layers between amorphous silica and largely crystalline hafnia", "design": {"dopant": "Y", "codopant": null, "share": 50}, "added_cations_1e14_per_cm2": {"Y": 7.26}, "method": "Learned potentials made this structure. NEP89 quenched the two films, and PET-MAD relaxed them, and then, with every mass set to 25 u, melted the middle of the stack at 5000 K, held it at 3200 K for 4.5 ps, cooled it to 1400 K in 9 ps and then to 100 K, and relaxed it. r²SCAN at 500 eV (PAW, Γ point, dipole correction) then relaxed it for up to 12 steps, towards 0.12 eV/Å. Atoms tagged 0 stayed where the potentials put them, and those tagged 2 moved as one body. The undoped stacks' and crystalline oxides' values were calculated beforehand in the DFT code, with the same PAW files. A threshold shift is the vacuum step of a blank, which is the same stack with a layer of HfO₂, less this stack's.", "check_against_measurements": "This method missed its check: for six elements, differences between mean shifts were 0.32 V off, where 0.25 was allowed and predicting no change gives 0.44. That supports a large change's direction, and not its size. The other quantities are unchecked. Measured with Y alone, in other stacks: −0.14 V for 0.1 nm of its oxide, and −0.22 V for 0.7 nm (Zheng et al., IEEE Transactions on Electron Devices, 2022).", "limits": "There is no silicon channel, gate metal or fixed charge, and the layer was put at the interface by hand. The potentials have no explicit long-range electrostatics. PET-MAD's energies favour large dipoles more than r²SCAN's do, so it probably exaggerates differences between layers. The slab's free faces can set its gap. The melt's height is fixed by an assumed volume for each oxide, which the added thickness mostly repeats.", "note": "This is one small glass. Its step scatters from glass to glass by 0.6 to 1.2 V, depending on the layer, so only the mean of many is a prediction. A state's shares are as the DFT code divides it among the atoms, and another division would give other shares.", "zero_of_the_shifts": "The blank only adds HfO₂ to HfO₂, which should shift nothing, yet its vacuum step lies 0.26 ± 0.05 V from that of the stack with no layer, for an unknown cause. So the zero of these shifts is unsure by about that much, and those from the blank were mostly more negative than the measured ones.", "threshold_shift_of_all_cells_V": {"mean": -0.468, "standard_error": 0.07, "cells": 128, "mean_from_the_stack_with_no_layer": -0.203}, "r2SCAN": {"vacuum_step_hafnia_less_silica_eV": -1.146, "slab_gap_eV": 4.114, "highest_filled_state_shares": {"O": 0.95, "Si": 0.01, "Hf": 0.01, "Y": 0.03}, "lowest_empty_state_shares": {"O": 0.43, "Si": 0.0, "Hf": 0.54, "Y": 0.02}, "threshold_shift_V": -0.531, "largest_force_left_eV_per_angstrom": 0.091, "dopants": {"Y": {"effective_coordination_number": 5.47, "oxygen_bond_angstrom": 2.272, "share_of_its_oxygens_on_Si": 0.47, "share_of_its_oxygens_on_Hf": 0.69}}, "Si_O_Si_bridges": 41, "oxygens_on_one_Si": 14, "O_O_bonds": 0}, "structure_from_the_learned_potentials": {"cell_angstrom": [10.5, 10.5, 29.0], "elements": "O O O O Si O O Si Si Si O O Si O O O O Si Si O O O O O Si Si O Si O O O O O Si Si Si O Si Si Si Si O O O O O O Si O O O O O O O O O O Si Si Si O O Si O O Si O O O Si O O O Hf O O Hf O O O Hf O O Hf O Hf Hf O O O O Hf Hf Hf O O O Hf Hf O O O O O O O Hf Hf Hf Hf O O Hf Hf O O O O Hf O O Hf Hf O Hf O Hf O O O Hf O O O O O O Hf O O O O O O O Y O O Y O O Y O Y O Y Y O Y O O O Y", "tags": "01001011111001110110111010011010100000000111001001101010000100000110111021211212122221222112111221122222221111111222111112112112121212122222121111111111111111111111", "positions_angstrom": [[6.782, 2.084, 7.506], [8.881, 8.51, 10.721], [2.41, 1.189, 8.304], [6.141, 0.869, 5.267], [1.384, 2.573, 15.956], [6.708, 7.78, 6.535], [5.837, 9.506, 14.926], [1.361, 2.988, 11.44], [0.2, 5.398, 9.775], [3.707, 6.967, 16.587], [2.819, 3.622, 12.112], [4.824, 8.987, 5.388], [7.979, 6.825, 6.953], [5.045, 2.103, 11.982], [4.522, 6.124, 10.027], [0.675, 3.933, 10.344], [10.348, 5.186, 8.188], [2.418, 0.491, 9.768], [8.396, 7.198, 9.888], [9.706, 1.882, 7.909], [1.671, 1.536, 10.789], [8.678, 10.383, 12.728], [1.165, 6.494, 10.398], [5.014, 4.557, 7.704], [5.172, 0.653, 11.198], [10.426, 5.354, 6.573], [1.465, 5.712, 6.121], [10.211, 4.004, 13.709], [1.986, 9.458, 9.419], [2.702, 5.34, 8.399], [9.222, 5.874, 10.346], [10.083, 3.88, 6.016], [0.302, 2.822, 12.683], [9.359, 0.531, 8.743], [7.016, 2.098, 5.894], [4.957, 0.007, 5.995], [5.346, 5.989, 5.445], [6.513, 0.741, 8.363], [1.21, 9.049, 8.027], [5.143, 7.518, 6.055], [9.977, 2.309, 6.362], [6.898, 6.76, 10.326], [0.462, 9.566, 11.954], [6.396, 2.18, 15.336], [9.336, 6.486, 6.078], [7.905, 10.429, 8.382], [3.811, 0.227, 10.495], [2.366, 6.455, 7.272], [0.948, 1.643, 6.028], [5.502, 10.108, 12.38], [6.178, 0.941, 9.945], [7.331, 5.355, 7.142], [3.673, 8.429, 17.312], [8.602, 1.874, 5.554], [4.122, 3.54, 9.908], [1.222, 7.476, 7.817], [6.362, 3.542, 5.493], [3.753, 7.246, 6.918], [2.174, 0.802, 6.708], [5.649, 6.234, 11.204], [5.979, 4.816, 6.423], [10.334, 9.829, 8.302], [5.356, 10.391, 7.592], [4.13, 4.898, 9.02], [1.809, 9.721, 6.679], [5.677, 7.033, 12.604], [4.383, 3.496, 11.515], [3.577, 0.885, 5.887], [9.452, 0.645, 10.348], [5.514, 4.663, 11.847], [9.466, 9.887, 11.407], [8.545, 7.534, 8.273], [7.732, 5.628, 21.907], [0.516, 4.415, 19.1], [2.48, 6.747, 22.204], [2.408, 7.452, 19.889], [0.376, 9.532, 16.146], [9.482, 1.496, 22.205], [9.487, 6.962, 20.108], [7.73, 8.154, 21.715], [4.774, 7.088, 15.303], [4.23, 4.164, 23.304], [4.222, 2.907, 21.72], [5.98, 8.12, 23.666], [2.48, 1.498, 22.205], [5.919, 6.747, 20.073], [5.982, 6.746, 22.198], [4.229, 9.413, 23.301], [2.483, 5.313, 23.733], [9.132, 9.481, 19.254], [2.967, 9.459, 14.571], [0.727, 8.154, 21.717], [7.697, 8.149, 19.602], [4.422, 8.564, 13.703], [6.229, 5.239, 18.428], [5.983, 5.312, 23.727], [0.728, 2.904, 21.722], [4.047, 1.384, 17.169], [4.289, 1.456, 19.148], [5.981, 1.496, 22.203], [9.481, 2.869, 23.675], [2.478, 8.12, 23.673], [5.98, 0.06, 23.73], [2.481, 0.062, 23.731], [4.23, 0.381, 21.911], [7.73, 2.904, 21.719], [8.008, 4.28, 18.999], [9.583, 7.49, 15.867], [7.716, 2.383, 19.526], [0.759, 2.561, 19.45], [4.264, 8.18, 19.422], [7.706, 7.05, 15.185], [8.439, 9.046, 16.698], [0.73, 9.409, 23.302], [7.731, 9.408, 23.3], [9.481, 0.059, 23.732], [4.717, 4.326, 14.584], [3.799, 10.069, 19.35], [6.144, 8.956, 18.685], [9.622, 10.493, 17.414], [0.72, 2.107, 17.414], [7.731, 0.379, 21.913], [9.634, 5.653, 18.424], [4.913, 3.138, 16.234], [9.48, 8.117, 23.67], [0.599, 8.411, 19.506], [0.104, 7.373, 17.85], [7.732, 4.162, 23.3], [6.088, 1.372, 20.078], [9.48, 5.311, 23.729], [9.496, 5.427, 16.489], [0.731, 4.161, 23.306], [5.332, 3.364, 18.417], [5.98, 2.872, 23.671], [2.54, 1.932, 20.0], [0.731, 0.378, 21.912], [0.733, 5.626, 21.913], [2.479, 2.871, 23.677], [9.483, 6.745, 22.2], [4.222, 8.156, 21.717], [9.537, 1.748, 20.089], [4.23, 5.63, 21.912], [2.722, 3.474, 15.998], [0.97, 10.114, 18.547], [4.598, 6.282, 17.803], [8.595, 4.1, 13.904], [6.427, 8.259, 16.54], [7.68, 6.734, 18.119], [2.988, 7.116, 13.099], [2.5, 10.196, 16.618], [0.174, 3.405, 15.2], [2.369, 6.315, 16.103], [6.571, 5.493, 14.252], [1.638, 1.224, 15.136], [0.136, 10.336, 14.128], [9.018, 0.959, 15.339], [7.059, 0.491, 14.076], [2.752, 5.23, 14.279], [6.538, 4.599, 16.486], [0.987, 7.39, 12.326], [10.284, 8.002, 14.128], [8.275, 1.643, 17.795], [0.603, 5.309, 13.401], [8.428, 3.061, 16.026]]}, "structure_after_r2SCAN": {"cell_angstrom": [10.5, 10.5, 29.0], "elements": "O O O O Si O O Si Si Si O O Si O O O O Si Si O O O O O Si Si O Si O O O O O Si Si Si O Si Si Si Si O O O O O O Si O O O O O O O O O O Si Si Si O O Si O O Si O O O Si O O O Hf O O Hf O O O Hf O O Hf O Hf Hf O O O O Hf Hf Hf O O O Hf Hf O O O O O O O Hf Hf Hf Hf O O Hf Hf O O O O Hf O O Hf Hf O Hf O Hf O O O Hf O O O O O O Hf O O O O O O O Y O O Y O O Y O Y O Y Y O Y O O O Y", "tags": "01001011111001110110111010011010100000000111001001101010000100000110111021211212122221222112111221122222221111111222111112112112121212122222121111111111111111111111", "positions_angstrom": [[6.782, 2.084, 7.506], [8.876, 8.51, 10.702], [2.41, 1.189, 8.304], [6.141, 0.869, 5.267], [1.491, 2.616, 15.816], [6.708, 7.78, 6.535], [5.869, 9.526, 14.86], [1.407, 2.99, 11.391], [0.228, 5.398, 9.759], [3.784, 6.996, 16.446], [2.846, 3.639, 12.079], [4.824, 8.987, 5.388], [7.979, 6.825, 6.953], [5.031, 2.098, 11.967], [4.521, 6.139, 9.999], [0.727, 3.932, 10.294], [10.348, 5.186, 8.188], [2.452, 0.473, 9.759], [8.424, 7.186, 9.876], [9.706, 1.882, 7.909], [1.728, 1.532, 10.775], [8.766, 10.352, 12.707], [1.211, 6.501, 10.325], [5.014, 4.557, 7.704], [5.198, 0.661, 11.18], [10.426, 5.354, 6.573], [1.465, 5.712, 6.121], [10.294, 4.039, 13.6], [2.014, 9.445, 9.401], [2.702, 5.34, 8.399], [9.264, 5.881, 10.36], [10.083, 3.88, 6.016], [0.333, 2.812, 12.61], [9.359, 0.531, 8.743], [7.016, 2.098, 5.894], [4.957, 0.007, 5.995], [5.346, 5.989, 5.445], [6.513, 0.741, 8.363], [1.21, 9.049, 8.027], [5.143, 7.518, 6.055], [9.977, 2.309, 6.362], [6.921, 6.718, 10.237], [0.529, 9.582, 11.825], [6.529, 2.218, 15.22], [9.336, 6.486, 6.078], [7.905, 10.429, 8.382], [3.845, 0.188, 10.482], [2.366, 6.455, 7.272], [0.948, 1.643, 6.028], [5.588, 10.104, 12.322], [6.187, 0.99, 9.931], [7.331, 5.355, 7.142], [3.725, 8.46, 17.152], [8.602, 1.874, 5.554], [4.125, 3.533, 9.889], [1.222, 7.476, 7.817], [6.362, 3.542, 5.493], [3.753, 7.246, 6.918], [2.174, 0.802, 6.708], [5.682, 6.229, 11.138], [5.979, 4.816, 6.423], [10.334, 9.829, 8.302], [5.356, 10.391, 7.592], [4.13, 4.898, 9.02], [1.809, 9.721, 6.679], [5.76, 7.047, 12.518], [4.409, 3.5, 11.491], [3.577, 0.885, 5.887], [9.452, 0.66, 10.34], [5.558, 4.659, 11.77], [9.505, 9.873, 11.36], [8.545, 7.534, 8.273], [7.863, 5.676, 21.707], [0.628, 4.445, 18.896], [2.611, 6.795, 22.004], [2.526, 7.477, 19.702], [0.495, 9.575, 15.974], [9.613, 1.544, 22.005], [9.608, 6.993, 19.911], [7.861, 8.202, 21.515], [4.846, 7.101, 15.166], [4.361, 4.212, 23.104], [4.353, 2.955, 21.521], [6.112, 8.168, 23.467], [2.611, 1.547, 22.005], [6.053, 6.77, 19.885], [6.114, 6.794, 21.999], [4.361, 9.461, 23.102], [2.614, 5.361, 23.534], [9.242, 9.504, 19.04], [2.996, 9.476, 14.368], [0.858, 8.202, 21.518], [7.819, 8.177, 19.413], [4.508, 8.588, 13.591], [6.33, 5.268, 18.262], [6.115, 5.36, 23.527], [0.86, 2.953, 21.523], [4.159, 1.427, 16.995], [4.412, 1.496, 18.968], [6.113, 1.544, 22.004], [9.612, 2.917, 23.475], [2.609, 8.169, 23.473], [6.112, 0.108, 23.53], [2.613, 0.11, 23.531], [4.361, 0.43, 21.712], [7.861, 2.952, 21.52], [8.123, 4.304, 18.78], [9.677, 7.526, 15.693], [7.844, 2.42, 19.349], [0.881, 2.605, 19.281], [4.38, 8.211, 19.236], [7.812, 7.063, 14.996], [8.525, 9.104, 16.469], [0.862, 9.457, 23.102], [7.862, 9.457, 23.1], [9.613, 0.107, 23.532], [4.799, 4.316, 14.411], [3.938, 10.106, 19.15], [6.258, 8.967, 18.502], [9.728, 10.535, 17.224], [0.821, 2.119, 17.254], [7.863, 0.427, 21.713], [9.741, 5.68, 18.233], [5.01, 3.169, 16.074], [9.611, 8.166, 23.47], [0.722, 8.438, 19.301], [0.208, 7.406, 17.654], [7.864, 4.21, 23.1], [6.215, 1.414, 19.884], [9.611, 5.36, 23.529], [9.589, 5.445, 16.312], [0.863, 4.209, 23.107], [5.427, 3.412, 18.254], [6.111, 2.92, 23.472], [2.663, 1.969, 19.807], [0.863, 0.426, 21.712], [0.864, 5.674, 21.714], [2.611, 2.919, 23.477], [9.614, 6.793, 22.0], [4.353, 8.204, 21.518], [9.664, 1.777, 19.894], [4.361, 5.678, 21.712], [2.822, 3.522, 15.888], [1.087, 10.142, 18.366], [4.711, 6.346, 17.656], [8.681, 4.142, 13.788], [6.536, 8.219, 16.388], [7.797, 6.764, 17.926], [3.105, 7.113, 12.964], [2.616, 10.238, 16.445], [0.276, 3.457, 15.086], [2.452, 6.322, 15.978], [6.672, 5.486, 14.099], [1.777, 1.29, 14.972], [0.295, 10.395, 13.98], [9.176, 1.025, 15.222], [7.198, 0.458, 14.082], [2.839, 5.248, 14.155], [6.608, 4.66, 16.315], [1.107, 7.431, 12.225], [10.398, 8.038, 13.978], [8.372, 1.664, 17.629], [0.697, 5.324, 13.259], [8.534, 3.123, 15.908]]}, "run_times": ["melt and quench of 2 cells with the learned potential PET-MAD, 64 runs (164 atoms): 2,638 to 8,267 s each on 4 vCPUs (AMD EPYC, Intel Xeon).", "r²SCAN relaxation, 128 runs (164 atoms): 107 to 719 s each on 16 vCPUs (AMD EPYC, Intel Xeon).", "HSE06 single point, 4 runs (164 atoms): 399 to 619 s each on 16 vCPUs (AMD EPYC, Intel Xeon)."]}